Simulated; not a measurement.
{"formula": "TaNiB2", "space_group": "Pnma", "property": "Seebeck coefficient against doping and temperature", "of": {"carriers": "electrons"}, "method": {"name": "Boltzmann equation at a constant relaxation time, on r²SCAN's bands with spin–orbit coupling", "program": "The DFT code and BoltzTraP2 26.3.1", "known_error": "In our tests on six undoped semimetals at 300 K, it had the wrong sign in four, and missed the measured coefficients by 9 to 177 μV/K. In later tests with the DFT code on ScAs and WSi₂, whose bands overlap by over 1 eV, it had the right signs, and missed their small coefficients by up to 7 μV/K. Our only test on a doped crystal whose bands overlap by over 0.1 eV in r²SCAN was Cu₃SbSe₄, which is really a semiconductor, and there it missed measured coefficients by up to 340 μV/K. Our checks add no k-points between the lines that a note describes, so a value can occasionally be off by several times what they show, above all where many bands cross near an edge, as in a supercell."}, "notes": ["Each mass is that of one parabolic band with as many electrons and the same conductivity or Seebeck coefficient. Those are of the electrons alone, and count the undoped crystal's own among them.", "The values without an axis are for grains of all orientations side by side.", "While one sign of carrier conducts, the coefficient depends on how the relaxation time changes with energy, and not on its length. The second set of values has scattering in proportion to the density of states, which in doped crystals missed measurements by more, nearly always falling short, and sometimes had the wrong sign. Among undoped semimetals it had the measured sign in CoSi, NbP, NbAs, TaAs and ScAs, but on r²SCAN's bands not in Fe₂VAl.", "The highest power factor is sought among the dopings of 10¹⁷ to 10²¹ per cm³ that give the coefficient the carriers' own sign, and leave the Fermi level within 0.5 eV of the overlap.", "Doping only moves the Fermi level in the static crystal's bands, which is crude at 10²¹ per cm³. Phonon drag and polarons are left out, and whether the crystal can be so doped or so heated isn't calculated."], "caution": "Some of these results are doubtful; see the notes after them.", "values": {"net_doping_per_cm3": [1e+18, 1e+19, 1e+20, 1e+21], "seebeck_coefficient_microvolt_per_K": {"300 K": [2, 2, 2, -1], "600 K": [2, 2, 2, -1], "900 K": [2, 2, 1, -2]}, "seebeck_coefficient_with_scattering_by_density_of_states_microvolt_per_K": {"300 K": [-6, -6, -6, 0], "600 K": [-9, -9, -8, 0], "900 K": [-9, -9, -8, -1]}, "seebeck_coefficient_by_axis_microvolt_per_K": {"a": {"300 K": [0, 0, 0, 1], "600 K": [-1, -1, -1, -2], "900 K": [-4, -4, -4, -5]}, "b": {"300 K": [1, 1, 1, -1], "600 K": [4, 4, 3, 1], "900 K": [7, 7, 7, 4]}, "c": {"300 K": [10, 9, 9, -4], "600 K": [12, 12, 11, -2], "900 K": [10, 10, 9, -3]}}, "conductivity_over_relaxation_time_1e18_per_ohm_m_s": {"300 K": [180, 180, 180, 180], "600 K": [180, 180, 180, 180], "900 K": [190, 190, 190, 190]}, "conductivity_over_relaxation_time_by_axis_1e18_per_ohm_m_s": {"a": {"300 K": [300, 300, 300, 300], "600 K": [300, 300, 300, 300], "900 K": [300, 300, 300, 300]}, "b": {"300 K": [170, 170, 170, 170], "600 K": [180, 180, 180, 180], "900 K": [180, 180, 180, 180]}, "c": {"300 K": [72, 72, 72, 71], "600 K": [79, 78, 78, 77], "900 K": [87, 87, 86, 86]}}, "undoped_seebeck_coefficient_microvolt_per_K": {"300 K": 2, "600 K": 2, "900 K": 2}, "undoped_seebeck_coefficient_with_scattering_by_density_of_states_microvolt_per_K": {"300 K": -6, "600 K": -9, "900 K": -9}, "undoped_seebeck_coefficient_by_axis_microvolt_per_K": {"a": {"300 K": 0, "600 K": -1, "900 K": -4}, "b": {"300 K": 1, "600 K": 4, "900 K": 7}, "c": {"300 K": 10, "600 K": 12, "900 K": 10}}, "undoped_conductivity_over_relaxation_time_1e18_per_ohm_m_s": {"300 K": 180, "600 K": 180, "900 K": 190}, "undoped_conductivity_over_relaxation_time_by_axis_1e18_per_ohm_m_s": {"a": {"300 K": 300, "600 K": 300, "900 K": 300}, "b": {"300 K": 170, "600 K": 180, "900 K": 180}, "c": {"300 K": 72, "600 K": 79, "900 K": 87}}, "undoped_carriers_of_each_sign_per_cm3": {"300 K": 2.8e+21, "600 K": 2.9e+21, "900 K": 3.2e+21}, "fermi_level_above_the_conduction_band_bottom_eV": {"300 K": [0.64, 0.64, 0.65, 0.69], "600 K": [0.65, 0.65, 0.65, 0.69], "900 K": [0.65, 0.65, 0.65, 0.69]}, "conductivity_mass_in_electron_masses": {"300 K": [0.88, 0.88, 0.88, 0.91], "600 K": [0.89, 0.89, 0.89, 0.92], "900 K": [0.93, 0.93, 0.93, 0.97]}, "seebeck_mass_in_electron_masses": {"300 K": [1.1, 1.1, 1.2, 1.4], "600 K": [1.2, 1.2, 1.2, 1.4], "900 K": [1.3, 1.3, 1.3, 1.4]}, "highest_power_factor_over_relaxation_time_1e10_W_per_m_K2_s": {"300 K": null, "600 K": null, "900 K": null}, "doping_at_that_power_factor_per_cm3": {"300 K": null, "600 K": null, "900 K": null}, "seebeck_coefficient_at_that_power_factor_microvolt_per_K": {"300 K": null, "600 K": null, "900 K": null}, "overlap_of_these_bands_eV": 1.16}, "structure": {"cell": {"a": 5.992, "b": 3.108, "c": 8.132}, "sites": [["Ta", "4c", 0.133, 0.25, 0.1327], ["Ni", "4c", 0.0005, 0.25, 0.6159], ["B", "4c", 0.1715, 0.25, 0.8318], ["B", "4c", 0.241, 0.25, 0.4243]], "relaxed_in": "r²SCAN", "starting_structure": "a measured one from the Crystallography Open Database"}, "ground_state": {"method": "r²SCAN", "program": "dft", "energy_above_hull_meV_per_atom": 0, "magnetic_order": "none"}, "notes_on_the_results": {"notes": ["The undoped crystal's own electrons and holes change the coefficient by 10 μV/K or more up to 10²¹ per cm³ at 300 K, up to 10²¹ at 600 K and up to 10²¹ at 900 K, and the second set's often at heavier doping and lower temperature too. Those values, of which some even have their sign reversed, hang on the overlap, and on giving electrons and holes the same relaxation time. r²SCAN can close a real gap. HSE06 gives these bands no gap.", "The bands have an overlap of 1.16 eV, against an overlap of 1.17 eV without spin–orbit coupling. A narrow gap or an overlap can change much with the method, and these results with it.", "Within 0.3 eV of their bottom, the conduction bands have minima at the zone-boundary point k = (0.5, 0.5, 0) (one valley, shared by 2 bands). Here k is in the reciprocal axes of the conventional cell. Valleys with a barrier of under 15 meV between them count as one. Where two bands cross, the interpolation can make the crossing look like a valley.", "The sums count the calculated bands' states within 1.2 eV of the band edges, with BoltzTraP2's limit on the Fermi function's argument (fd._FD_XMAX) set to 60. For the second set, our script finds the mean squared velocity at each energy in bins of 0.005 meV, on up to eight randomly shifted k-meshes.", "BoltzTraP2 interpolated the bands from 2,991 k-points that symmetry leaves distinct, and misses further points in and around the overlap by about 2 meV. The crystal's lattice planes lie up to 8.1 Å apart, so each k-point near a band edge was put on a line of 12 across the zone, at right angles to those planes. As a check, the sums were repeated with lines of half as many, and with a Fourier series that is smoother from one line to the next, and on a coarser mesh of the interpolated bands, each time with other random shifts. That changes the given tables of Seebeck coefficients and conductivities by 3% or less, with a coefficient's size taken as at least 86 μV/K and at most 500. Any that it changes by over 5%, or doesn't give, is null, as is an axis's coefficient wherever its conductivity is. So is any mass or power factor that rests on one, or itself changes by over 10%, or whose best doping isn't settled.", "If the real crystal has a gap, even HSE06 may leave it too narrow or closed, since the structure was relaxed without one, which can move the bonds that set it.", "The undoped values hang on the overlap, and the coefficient above all on the assumption that electrons and holes have the same relaxation time. At 300, 600 and 900 K the two sets disagree even in its sign, so the bands alone don't settle it."]}, "run_times": {"this_property": ["r²SCAN+SOC single point with band energies, 7 runs (16 atoms, 360 k-points): from 31 s (bands at 60 k-points) to 51 s (bands at 141 k-points) on 16 vCPUs (AMD EPYC), summing to 5.0 min.", "r²SCAN+SOC single point with band energies, 9 runs (16 atoms, 360 k-points): from 41 s (bands at 241 k-points) to 5.5 min (bands at 242 k-points) on 16 vCPUs (Intel Xeon), summing to 21 min.", "BoltzTraP2, band interpolation and Boltzmann transport, 2 runs (16 atoms, 16 bands, 2,991 irreducible k-points): 3.0 to 3.8 min each on 16 vCPUs (AMD EPYC).", "BoltzTraP2, band interpolation and Boltzmann transport, 2 runs (16 atoms, 16 bands): 2.0 min (2,991 irreducible k-points) and 3.1 min (2,111 irreducible k-points) on 4 vCPUs (Intel Xeon).", "BoltzTraP2, band interpolation and search for valleys (16 atoms, 16 bands, 821 irreducible k-points): 23 s on 4 vCPUs (Intel Xeon).", "Together these used 9.1 vCPU-hours."]}}